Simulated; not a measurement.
{"formula": "MgCr2S4", "space_group": "Fd-3m", "property": "Bader charges", "method": {"name": "r²SCAN, with Bader's analysis of the density", "program": "our DFT code", "known_error": "In our tests on over 100 crystals, our DFT code's and VASP's mean charges of an element differed by 0.01 e in the median, and by about 0.3 e at most, in perchlorates, where our DFT code's match a calculation with all the electrons."}, "notes": ["A Bader charge is not an oxidation state: in a salt it's usually smaller, and in an alloy it also counts how the atoms share the space.", "Our own script averages the atoms' charges, and gives any maximum of the density on a bond between two like atoms of a non-metal or metalloid to those atoms.", "The remaining notes are on the crystal's structure and ground state.", "r²SCAN can choose the wrong magnetic order, or give one to a crystal that really has none."], "caution": "The crystal's structure or ground state is in some doubt; see the notes after the results.", "values": {"mean_charges_e": {"Mg": 1.67, "Cr": 1.44, "S": -1.14}, "mean_basin_volumes_Å3": {"Mg": 6.4, "Cr": 9.8, "S": 26.5}}, "structure": {"origin_choice": 2, "cell": {"a": 10.179}, "sites": [["Mg", "8a", 0.125, 0.125, 0.125], ["Cr", "16d", 0.5, 0.5, 0.5], ["S", "32e", 0.2626, 0.2626, 0.2626]], "relaxed_in": "r²SCAN", "starting_structure": "a calculated one from the Materials Project"}, "ground_state": {"method": "r²SCAN", "program": "our DFT code", "energy_above_hull_meV_per_atom": 0, "magnetic_order": "ferromagnetic"}, "notes_on_the_results": {"notes": ["The remaining notes are on the crystal's structure and ground state.", "Without a U, the gap in r²SCAN of a compound with moments on an open d shell can be several times too narrow."]}, "run_times": {"this_property": ["Our DFT code, r²SCAN single point with Bader charges (14 atoms, 6×6×6 k-mesh, spin-polarised): 34 s on 4 vCPUs (AMD EPYC)."]}}